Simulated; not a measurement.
{"fragment": "CH3CH2O", "formula": "C2H5O", "covered_by": "Br*, 6 in the cell, or 5.3 a nm²", "face": "Mo(110)", "about": "Part of a network of reactions for the thermal atomic layer deposition of Mo on itself. The slab was cut from the crystal at rev-vdW-DF2's lattice (a = 3.149 Å), and is 6.7 Å thick, with its lowest 50% of atoms held. In rev-vdW-DF2's tests of this slab with Cl, CO and an adatom, a finer k-mesh than the energies' moved an energy of adsorption by up to 0.03 eV (1.5%), a wider cell (where the site was the same) by 0.02 eV (0.8%), and more held layers by 0.02 eV (0.9%), where the percentages are of those energies' mean size. ", "method": "Plane-wave PAW DFT in our DFT code. rev-vdW-DF2 made the structures and vibrations, from starts that learned potentials proposed, and r²SCAN+rVV10, optB88-vdW and RPBE are single points on those structures. optB88-vdW is close kin to rev-vdW-DF2, so their agreement shows little. RPBE has no dispersion, so it binds large fragments too weakly, to the slab and to each other. A star marks what is adsorbed. Energies are electronic, with no zero-point energy unless they say so. PET-MAD ran with D3 dispersion. The slab is Mo64, with its lowest 32 atoms held, in a cell of 1.12 nm² by 25 Å, with a dipole correction. Its k-mesh is 2×2 shifted for structures and 3×3 for energies, which are extrapolated from a Gaussian smearing of 0.2 eV. Each energy had a search for lower electronic states. rev-vdW-DF2's also tested for a magnet, and the other methods have spin only where it found one. In a bond or a structure the slab's atoms are marked (s) and the layer's (l), and z is from the slab's highest atom under the layer alone. Atoms count as bonded within 1.22 times the sum of their covalent radii plus 0.1 Å, and hollows of different stacking aren't told apart. Wavenumbers are with the slab held still, so by the reduced mass the stretch of a bond to one of its atoms is too low, by up to about half where that atom is much the lighter. The layer is held still too, so the stretch of a heavy atom's bond to one of its light atoms can be several times too low. The layer's copies are spectators, and whatever the equation names is added to them. Every structure has that same count, which stay whole on the slab but are arranged anew, and its energy is taken against the layer alone, as its own search arranged it, which needn't be the lowest way. What is added can squeeze the spectators into the rest of a small cell, which can cost more than on a wide face at this coverage. Only a metal atom that is added, bare or in a complex, may bond to spectators, and not if one of its ligands is their like. Any other bond to one counts as another species, and so as another step. Whether such a layer would form, or last at a process's temperature, isn't tested here.", "the_layer_alone_in_rev-vdW-DF2": {"copies_by_their_bonds": {"Br to 3 Mo": 6}}, "known_errors": ["Against 9 binding energies of H, O and small molecules on Ru, Rh and Ir, derived from measurements, the mean absolute error was 0.33 eV (29% of the mean size) in rev-vdW-DF2, 0.49 (43%) in r²SCAN+rVV10, 0.33 (29%) in optB88-vdW and 0.29 (25%) in RPBE. In rev-vdW-DF2, all of them were too strong. RPBE's error is mostly that of NH₃ and two alkanes, which it binds too weakly or not at all. In rev-vdW-DF2, 7 differences between them of over 0.2 eV (0.61 on average) were 25% off, and 100% had the right sign. So rev-vdW-DF2 missed our pass mark (0.2 eV and 25%, with differences under 50% off and 85% right in sign). Trends between faces are barely tested. No measured case had a halogen, a precursor or a large ligand, or was on Mo or a compound.", "That check is of clean faces. Among spectators only two values were checked, water's binding among O on Ru and CO's barrier to burning among O on Rh (with 0.44 of a layer, against the measured 0.5), and the mean absolute error was 0.18 eV (20% of the mean size) in rev-vdW-DF2, 0.33 (37%) in r²SCAN+rVV10, 0.18 (21%) in optB88-vdW and 0.27 (30%) in RPBE. These are too few for a pass.", "A lower arrangement may exist. A fragment that is no step's reactant has seldom had such a start.", "Of 161 random states and tops on covered faces, a search twice as long from another seed found one lower by over 0.1 eV for 29 (18%), by 1.12 eV at most, and only a higher one for 25. It found one for 1 of the 2 that had none.", "In 14 random cases with no spin in the narrower cells, VASP's r²SCAN+rVV10 gave the saddles' heights over their two ends within 0.008 eV of this program's on average (1.0% of their mean size), and 0.04 eV at worst."], "search": "The learned potential PET-MAD relaxed 72 starts, and then 32 changes to the lowest. Some were set aside, as it broke up (1 start). Another learned potential relaxed the lowest again. DFT relaxed 4 of the proposed structures.", "reaction": "2 CH4(g) + H2O(g) → CH3CH2O* + 2.5 H2(g)", "its_energy_eV": {"covered": {"rev-vdW-DF2": 0.28, "r²SCAN+rVV10": 0.26, "optB88-vdW": 0.18, "RPBE": 1.66, "range": "1.48 eV, 249% of their mean size (0.10 eV without RPBE)", "signs": "agree"}, "clean": {"rev-vdW-DF2": -0.16, "r²SCAN+rVV10": -0.14, "optB88-vdW": -0.27, "RPBE": 0.97}}, "rise_from_the_clean_face_eV": {"rev-vdW-DF2": 0.43, "r²SCAN+rVV10": 0.4, "optB88-vdW": 0.44, "RPBE": 0.7, "range": "0.30 eV, 61% of their mean size (0.04 eV without RPBE)", "signs": "agree"}, "in_rev-vdW-DF2": {"bonded": "O to 3 Mo", "bonded_on_the_clean_face": "O to 3 Mo", "bonds_to_the_slab_Å": {"O8–Mo(s)": [2.08, 2.23, 2.27]}, "own_bonds_Å": {"C1–H2": 1.1, "C1–H3": 1.1, "C1–H4": 1.1, "C1–C5": 1.51, "C5–H6": 1.1, "C5–H7": 1.1, "C5–O8": 1.46}, "bader_charge_e": -0.6, "bader_charges_e": {"C1": 0.02, "H2": 0.01, "H3": 0.01, "H4": 0.01, "C5": 0.43, "H6": 0.02, "H7": 0.02, "O8": -1.13}, "work_function_eV": {"the_layer_alone": 4.43, "with_it": 4.04}, "wavenumbers_cm-1": "70 115 163 194 230 286 420 476 789 834 986 1079 1124 1259 1335 1355 1421 1428 1443 2935 2940 2978 3010 3020", "to_the_nearest_spectators_Å": ["H2–Br(l) 3.06", "H3–Br(l) 3.10", "O8–Br(l) 3.12"], "structure_Å": "C1 0.00 0.00 3.40; H2 -0.99 -0.47 3.26; H3 0.76 -0.65 2.94; H4 0.20 0.07 4.48; C5 0.04 1.38 2.80; H6 1.04 1.84 2.91; H7 -0.71 2.05 3.25; O8 -0.23 1.36 1.36; Mo(s) -1.86 0.51 0.03; Mo(s) 0.92 0.43 -0.10; Mo(s) -0.08 3.10 -0.03; Br(l) -2.54 -2.83 2.09; Br(l) 1.18 -3.59 2.05; Br(l) -3.26 1.53 2.08"}, "run_times": ["a search for a fragment's layers with the learned potential PET-MAD (78 atoms): 1,186 s on 16 vCPUs (AMD EPYC).", "anneals by molecular dynamics, and relaxations with a learned potential, and not DFT (70 atoms): 137 s on one shared H100.", "relaxations with a learned potential, and not DFT, 2 runs (70 to 78 atoms): 1 to 2 s each on one shared H100.", "rev-vdW-DF2 relaxation of a slab in our DFT code, 9 runs (70 to 78 atoms): 35 to 387 s each on 16 vCPUs (AMD EPYC, Intel Xeon).", "rev-vdW-DF2 single point on a slab in our DFT code, with a search for lower electronic states, 4 runs (70 to 78 atoms): 18 to 619 s each on 16 vCPUs (AMD EPYC, Intel Xeon).", "a search for a fragment's poses with the learned potential PET-MAD (72 atoms): 325 s on 16 vCPUs (AMD EPYC).", "a search for a fragment's poses among spectators with the learned potential PET-MAD (78 atoms): 231 s on 16 vCPUs (AMD EPYC).", "r²SCAN+rVV10 single point on a slab in our DFT code, with a search for lower electronic states, 2 runs (70 to 78 atoms): 139 to 157 s each on 16 vCPUs (AMD EPYC).", "optB88-vdW single point on a slab in our DFT code, with a search for lower electronic states, 2 runs (70 to 78 atoms): 65 to 72 s each on 16 vCPUs (AMD EPYC, Intel Xeon).", "RPBE single point on a slab in our DFT code, with a search for lower electronic states, 2 runs (70 to 78 atoms): 48 to 64 s each on 16 vCPUs (AMD EPYC, Intel Xeon).", "rev-vdW-DF2 force constants of an adsorbate by finite differences in our DFT code, 2 runs (78 atoms): 728 to 1,594 s each on 16 vCPUs (Intel Xeon)."]}